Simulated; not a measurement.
{"formula": "In5Sb", "space_group": "Cmmm", "property": "plasma frequency and Fermi velocity", "method": {"name": "r²SCAN", "program": "The DFT code and BoltzTraP2 26.3.1", "known_error": "In our tests on 28 metals, its plasma frequencies missed the measured ones by 13% in the median and were mostly too high, most of all in the magnets Fe and FeSn, at 1.7 and 2.6 times the measured."}, "notes": ["BoltzTraP2 interpolated the bands from 10836 irreducible k-points. The sums over the Fermi surface are at 300 K, without spin–orbit coupling. The plasma frequency is Drude's, unscreened. All electrons are taken to have one mean free path λ, which isn't calculated. Correlations that make electrons heavier are left out."], "structure": {"cell": {"a": 3.156, "b": 17.069, "c": 6.094}, "sites": [["In", "2a", 0, 0, 0], ["In", "4i", 0, 0.3321, 0], ["In", "4j", 0, 0.3361, 0.5], ["Sb", "2d", 0, 0, 0.5]], "relaxed_in": "r²SCAN", "starting_structure": "a calculated one from the Alexandria database"}, "values": {"plasma_frequency_eV": 7.27, "rms_fermi_velocity_1e5_m_per_s": 10.6, "resistivity_times_mean_free_path_1e-16_ohm_m2": 10.5, "lowest_plasma_frequency_eV": 5.96, "highest_plasma_frequency_eV": 8.11, "resistivity_times_mean_free_path_along_best_axis_1e-16_ohm_m2": 8.61, "resistivity_times_mean_free_path_along_worst_axis_1e-16_ohm_m2": 15.0}, "ground_state": {"method": "r²SCAN", "program": "dft", "energy_above_hull_meV_per_atom": 100, "magnetic_order": "none"}, "notes_on_the_results": {"notes": ["The plasma frequency is 8.11 eV along a, 7.58 along c and 5.96 along b, with a root mean square of 7.27. On their own k-mesh, these sums have 0.49 states per eV and atom at the Fermi level.", "The resistivity times λ is 8.61 × 10⁻¹⁶ Ω m² along a, 9.61 along c and 15.0 along b, with a harmonic mean of 10.5.", "The remaining notes are on the crystal's structure and ground state.", "The crystal's relaxation began in space group Amm2 with 6 atoms in the primitive cell, and ended within 0.03 Å of the higher symmetry of space group Cmmm."]}, "run_times": {"this_property": ["r²SCAN single point with band energies (6 atoms, 320 k-points, bands at 96 k-points): 32 s on 4 vCPUs (Intel Xeon).", "r²SCAN single point with band energies, 14 runs (6 atoms, 320 k-points): from 17 s (bands at 252 k-points) to 79 s (bands at 2,709 k-points) on 16 vCPUs, summing to 8.9 min.", "BoltzTraP2, band interpolation and Boltzmann transport, 4 runs (6 atoms, 8 bands): from 18 s (558 irreducible k-points) to 32 s (1,546 irreducible k-points) on 4 vCPUs (AMD EPYC), summing to 90 s.", "BoltzTraP2, band interpolation and Boltzmann transport, 2 runs (6 atoms, 8 bands): 53 s (3,970 irreducible k-points) and 6.0 min (10,836 irreducible k-points) on 32 vCPUs (AMD EPYC).", "Together these used 6.2 vCPU-hours."]}}